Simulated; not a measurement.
{"formula": "FeMoO4", "space_group": "C2/m", "property": "surface energy and band edges", "of": {"face": "(0 0 1)", "terminations": ["O (out of FeO), with Mo at 1.75 Å beneath it as cut", "2 O, with Fe (out of FeO) at 0.36 Å and 2 O at 0.61 Å beneath it as cut"]}, "method": {"name": "r²SCAN+U (U = 2.5 eV on Fe and 2.7 eV on Mo) on a slab", "program": "dft"}, "notes": ["The cut isn't flat, but goes round some atoms.", "The cut breaks 8.2 Fe–O (2.07 to 2.18 Å) bonds per nm², for the two new faces together.", "The slab's two sides differ, so its energy and stress are their means, and any pair of numbers is in the order of the terminations.", "In the slab's middle, the orbitals that have a U started from the crystal's own filling. Near its faces they went on from a thinner slab's, which had started from that too. The free atoms were slightly shaken. The outer ions' other fillings weren't searched, and one may lie lower.", "The slab is bare and stoichiometric. A learned potential (PET-OMat) chose its cut and starting positions, from which r²SCAN+U relaxed it, with its middle held.", "The remaining notes are on the crystal's structure and ground state.", "In our tests on oxides, the gap in r²SCAN with a U missed measured ones by 0.5 eV on average, and was about as often too wide as too narrow.", "r²SCAN+U can choose the wrong magnetic order, or give one to a crystal that really has none."], "caution": "Some of these results are doubtful; see the notes after them.", "structure": {"cell": {"a": 10.35, "b": 9.374, "c": 7.111, "beta": 106.38}, "sites": [["Fe", "4g", 0, 0.1822, 0], ["Fe", "4i", 0.2042, 0, 0.3569], ["Mo", "4h", 0, 0.2483, 0.5], ["Mo", "4i", 0.2669, 0, 0.8995], ["O", "4i", 0.1406, 0, 0.0371], ["O", "4i", 0.1934, 0, 0.6436], ["O", "8j", 0.0428, 0.153, 0.3041], ["O", "8j", 0.1365, 0.3461, 0.0367], ["O", "8j", 0.139, 0.3549, 0.6068]], "relaxed_in": "r²SCAN+U (U = 2.5 eV on Fe and 2.7 eV on Mo)", "starting_structure": "a calculated one from the Materials Project", "slab": {"atoms": 144, "thickness_A": 20.5, "surface_cell": {"a": 9.37, "b": 10.35, "gamma": 90.0}}}, "values": {"mean_surface_energy_J_per_m2": null, "ionisation_energy_eV": null, "electron_affinity_eV": null}, "ground_state": {"method": "r²SCAN+U", "program": "dft", "energy_above_hull_meV_per_atom": 19, "magnetic_order": "antiferromagnetic"}, "notes_on_the_results": {"notes": ["The slab, or the cell that it's set against, may not have kept the crystal's state of spins and orbitals. So its figures are unreliable, and none is given as a value.", "The remaining notes are on the crystal's structure and ground state.", "Another structure of this formula, one built by analogy with a form of MnMoO₄, in space group P2/c, lies 11 meV per atom below the crystal."], "on_the_method": {"known_error": "None applies, since it gives no value."}}, "run_times": {"this_property": ["The learned potential PET-OMat, first guess at the structure, which DFT may not use (48 atoms): 15 s on 4 vCPUs (AMD EPYC).", "The learned potential PET-OMat, screening and relaxations of candidate slabs, 5 runs: from 7 s (at most 96 atoms) to 14 min (at most 200 atoms, 6 faces) on 16 vCPUs (AMD EPYC), summing to 36 min.", "r²SCAN+U relaxation in a fixed cell, 8 runs (spin-polarised): from 4.2 min (48 atoms, 24 k-points, 9 steps) to 28 min (144 atoms, 4 k-points, cell with vacuum, 12 steps) on 16 vCPUs (AMD EPYC), summing to 95 min.", "r²SCAN+U single point, 9 runs (spin-polarised): from 28 s (48 atoms, 24 k-points) to 8.2 min (144 atoms, 6 k-points, cell with vacuum) on 16 vCPUs (AMD EPYC), summing to 24 min.", "r²SCAN+U single point with band energies, 2 runs (spin-polarised): 21 s (48 atoms, 16 k-points, bands at 1 k-point) and 10 min (144 atoms, 6 k-points, bands at 14 k-points, cell with vacuum) on 16 vCPUs (AMD EPYC).", "HSE06 single point with band energies, 2 runs (48 atoms, 16 k-points, bands at 2 k-points, spin-polarised): 2.0 to 2.2 min each on 32 vCPUs (AMD EPYC).", "PBEsol+U single point (48 atoms, 6 k-points, spin-polarised): 23 s on 4 vCPUs (AMD EPYC).", "PBEsol+U single point (48 atoms, 6 k-points, spin-polarised): 12 s on 16 vCPUs (AMD EPYC).", "PBEsol+U search for the lowest filling of the orbitals (48 atoms, 6 k-points, spin-polarised, light settings): 97 s on one H100 GPU.", "Together these used 47 vCPU-hours and 97 s of an H100.", "These runs were for 4 cuts of its faces together."]}}